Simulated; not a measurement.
{"formula": "HfCoAs", "space_group": "F-43m", "property": "lattice thermal conductivity", "of": {"temperature_K": 300}, "method": {"name": "the phonons' Boltzmann equation with three-phonon, four-phonon and isotope scattering, and wave-like tunnelling between branches, on forces from r²SCAN", "program": "The DFT code, phono3py 4.13 and FourPhonon 1.3, with our own scripts for the force constants", "known_error": "In our test of r²SCAN near 300 K on 44 crystals that are bonded in three dimensions, it lay typically 13% above single crystals' measured values and 50% above polycrystals', and one in ten was off by a factor of 2."}, "notes": ["The conductivity is a mean over directions, for the perfect lattice as it is at 0 K, whether or not that survives to this temperature.", "The force constants were fitted to the forces in 78 randomly displaced supercells, with Born charges found by perturbation theory with r²SCAN.", "The strongest bonds set the cubic forces' share, which says little of a loosely held atom.", "The carriers' medians are weighted by the heat that each mode carries, and that of the free path needn't be the product of the other two. These medians follow whichever modes still carry the heat, so more scattering can raise them.", "Branches are counted from the lowest at each wavevector.", "The phonons' mesh has 4,913 wavevectors, and a listed mode's share of the heat is that of all its equivalent wavevectors together. The modes nearest Γ also stand for the longer waves that the mesh misses, so their shares, and those of the lowest frequencies, depend on the mesh.", "The grains' walls are taken to scatter every phonon.", "The crystal is taken as perfectly ordered, and any mixing of its elements on one kind of site, as in a solid solution, would usually lower the conductivity, and greatly if their masses differ widely.", "Wavevectors q are in the reciprocal axes of the conventional cell.", "The values leave out spin–orbit coupling.", "The remaining notes are on the crystal's structure and ground state.", "The gap in r²SCAN is typically 20 to 30% too narrow, by our tests."], "values": {"conductivity_W_per_m_K": 20, "isotopically_pure_conductivity_W_per_m_K": 20, "conductivity_in_100_nm_grains_W_per_m_K": 11, "frequency_below_which_heat_is_carried_in_100_nm_grains_cm-1": {"50%": 89, "90%": 205}, "percent_of_heat_by_the_lowest_three_branches_in_100_nm_grains": 82, "lattice_thermal_diffusivity_mm2_per_s": 8.3, "isochoric_heat_capacity_MJ_per_m3_K": 2.4, "heat_carriers": {"median_free_path_nm": 96, "median_speed_km_per_s": 2.7, "median_lifetime_ps": 33, "percent_of_heat_capacity_that_carries_half_the_heat": 2.2}, "frequency_below_which_heat_is_carried_cm-1": {"50%": 73, "90%": 192}, "percent_of_heat_by_frequency_cm-1": {"0 to 50": 20, "50 to 75": 34, "75 to 100": 21, "100 to 125": 10, "125 to 150": 4, "150 to 175": 0, "175 to 200": 3, "200 to 225": 4, "over 225": 3}, "percent_of_heat_by_branch": {"1": 27, "2": 29, "3": 34, "4": 3, "5": 3, "6": 1, "7 to 9": 3}, "modes_that_carry_the_most_heat": [{"branch": 3, "at": "q = (3/17, 1/17, 1/17)", "equivalent_wavevectors": 24, "frequency_cm-1": 58, "speed_km_per_s": 4.9, "lifetime_ps": 75, "percent_of_heat": 5.0}, {"branch": 3, "at": "q = (1/17, 1/17, 1/17)", "equivalent_wavevectors": 8, "frequency_cm-1": 31, "speed_km_per_s": 5.1, "lifetime_ps": 110, "percent_of_heat": 3.6}, {"branch": 3, "at": "q = (2/17, 2/17, 2/17)", "equivalent_wavevectors": 8, "frequency_cm-1": 60, "speed_km_per_s": 4.9, "lifetime_ps": 110, "percent_of_heat": 2.3}, {"branch": 3, "at": "q = (3/17, 3/17, 1/17)", "equivalent_wavevectors": 24, "frequency_cm-1": 75, "speed_km_per_s": 4.7, "lifetime_ps": 41, "percent_of_heat": 2.2}, {"branch": 3, "at": "q = (4/17, 2/17, 0)", "equivalent_wavevectors": 24, "frequency_cm-1": 77, "speed_km_per_s": 4.7, "lifetime_ps": 39, "percent_of_heat": 2.0}, {"branch": 2, "at": "q = (5/17, 3/17, 1/17)", "equivalent_wavevectors": 48, "frequency_cm-1": 58, "speed_km_per_s": 2.8, "lifetime_ps": 53, "percent_of_heat": 2.0}, {"branch": 3, "at": "q = (2/17, 0, 0)", "equivalent_wavevectors": 6, "frequency_cm-1": 35, "speed_km_per_s": 5.2, "lifetime_ps": 75, "percent_of_heat": 1.8}, {"branch": 1, "at": "q = (5/17, 3/17, 1/17)", "equivalent_wavevectors": 48, "frequency_cm-1": 57, "speed_km_per_s": 2.6, "lifetime_ps": 48, "percent_of_heat": 1.6}], "heat_capacity_weighted_anharmonic_linewidth_percent_of_frequency": 0.47, "cubic_forces_at_classical_thermal_displacements_percent_of_harmonic": 11, "four_phonon_percent_of_heat_carrying_phonons_scattering": 4, "tunnelling_percent_of_conductivity": 0}, "structure": {"cell": {"a": 5.769}, "sites": [["Hf", "4a", 0, 0, 0], ["Co", "4c", 0.25, 0.25, 0.25], ["As", "4b", 0.5, 0.5, 0.5]], "relaxed_in": "r²SCAN", "starting_structure": "a calculated one from the Alexandria database"}, "ground_state": {"method": "r²SCAN", "program": "dft", "energy_above_hull_meV_per_atom": 0, "magnetic_order": "none"}, "notes_on_the_results": {"notes": ["The conductivity would be 5% higher without four-phonon scattering, and 2% lower in the relaxation-time approximation.", "Our own correction for the longest sound waves, which phono3py's mesh samples poorly, gives 6% of the conductivity.", "By the fitted force constants, the lowest optical mode at Γ is 202 cm⁻¹, with 67% of its kinetic energy on As and 32% on Hf; and the lowest mode of the waves that double the cell, at L, is 111 cm⁻¹, moving the atoms mostly across the wavevector, with 79% of its kinetic energy on Hf and 18% on Co. A mode can be low because its atoms are heavy, so these shares needn't show which atom is held most loosely.", "A separate calculation of its harmonic spectrum, by frozen waves, found no imaginary mode at its own wavevectors."]}, "run_times": {"this_property": ["Drawing of randomly displaced supercells: 1 s on 4 vCPUs (AMD EPYC).", "r²SCAN single point, 78 runs: from 19 s (18 atoms, 18 k-points) to 63 s (24 atoms, 24 k-points) on 4 vCPUs (AMD EPYC), summing to 45 min.", "r²SCAN single point, 4 runs (30 atoms): from 22 s (36 k-points) to 31 s (48 k-points) on 16 vCPUs (AMD EPYC), summing to 1.8 min.", "r²SCAN DFPT permittivity and Born charges with their ground state (3 atoms, 7×7×7 k-mesh, further k-points of its own for the field's response): 12 s on 4 vCPUs (AMD EPYC).", "phono3py and FourPhonon, phonon Boltzmann transport with three-phonon scattering and randomly sampled four-phonon processes, after a fit of force constants to given forces (3 atoms, 4,913 three-phonon q-points): 97 s on 16 vCPUs (AMD EPYC).", "Together these used 3.9 vCPU-hours."]}}